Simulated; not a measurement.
{"formula": "CaGa3CmO7", "space_group": "P2_1", "property": "electric field gradients and quadrupole couplings", "method": {"name": "r²SCAN", "program": "dft", "known_error": "In our tests on 74 crystals, none a known magnet or with a U, 83 quadrupole couplings lay typically 10% from the measured ones, but small ones can be far off, and in four salts with nearly degenerate d orbitals Fe's Mössbauer splittings were mostly 1.6 to 3 times too large."}, "notes": ["The gradients are for atoms at rest. Vzz is the tensor's principal value of largest size. A coupling is the size of eQVzz/h, for the isotope's tabulated quadrupole moment Q (Stone, IAEA, INDC(NDS)-0833, 2021). A site's number counts its element's sites in the structure's order.", "Spin–orbit coupling is left out, which can move the gradients at and beside Cm. In our tests it moved some heavy elements' by next to nothing, and Bi's in Bi₂Se₃ by over half.", "The gradients are those of the magnetic state, whose order, uneven filling of the orbitals or slight distortion can give a site a gradient or an asymmetry that the structure's symmetry forbids. Where it makes a site's atoms differ, the largest is given. An NQR line leaves out the hyperfine field of that order, which would split it.", "The remaining notes are on the crystal's structure and ground state.", "Nearly all the compounds of Cm from which the hull is built are copies of like elements' compounds, so a missing competing phase is likelier than usual.", "The gap in r²SCAN is typically 20 to 30% too narrow, by our tests.", "With spin–orbit coupling a gap in r²SCAN is usually too narrow, so it needn't be nearer the real one than the gap without.", "r²SCAN can choose the wrong magnetic order, or give one to a crystal that really has none."], "caution": "Some of these results are doubtful; see the notes after them.", "structure": {"cell": {"a": 5.23, "b": 7.872, "c": 7.9, "beta": 89.32}, "sites": [["Ca", "2a", 0.028, 0, 0.4242], ["Ga", "2a", 0.4707, 0.7977, 0.6029], ["Ga", "2a", 0.4635, 0.5105, 0.891], ["Ga", "2a", 0.5088, 0.1542, 0.761], ["Cm", "2a", 0, 0.3119, 0.0939], ["O", "2a", 0.1925, 0.0164, 0.105], ["O", "2a", 0.1862, 0.2988, 0.3794], ["O", "2a", 0.2953, -0.0121, 0.6826], ["O", "2a", 0.2641, 0.5808, 0.0787], ["O", "2a", 0.3029, 0.3035, 0.8756], ["O", "2a", 0.31, 0.7684, 0.4003], ["O", "2a", 0.2999, 0.6356, 0.7296]], "relaxed_in": "r²SCAN", "starting_structure": "a guess, made by putting other elements into another crystal's structure, with its cell estimated from like compounds, by learned potentials and a fit to DFT's volumes"}, "values": {"sites": {"Ca": {"Vzz_1e21_V_per_m2": -4.27, "asymmetry": 0.24, "isotope": "43Ca", "quadrupole_coupling_size_MHz": 4.21, "highest_NQR_line_MHz": 0.897}, "Ga1": {"Vzz_1e21_V_per_m2": -6.62, "asymmetry": 0.31, "Vzz_axis": "towards a neighbouring O", "isotope": "69Ga", "quadrupole_coupling_size_MHz": 27.4, "highest_NQR_line_MHz": 13.9}, "Ga2": {"Vzz_1e21_V_per_m2": -7.39, "asymmetry": 0.62, "Vzz_axis": "towards a neighbouring O", "isotope": "69Ga", "quadrupole_coupling_size_MHz": 30.6, "highest_NQR_line_MHz": 16.2}, "Ga3": {"Vzz_1e21_V_per_m2": 2.05, "asymmetry": 0.68, "Vzz_axis": "at 87° to its shortest bond (to O)", "isotope": "69Ga", "quadrupole_coupling_size_MHz": 8.46, "highest_NQR_line_MHz": 4.55}, "Cm": {"Vzz_1e21_V_per_m2": null}, "O1": {"Vzz_1e21_V_per_m2": 6.71, "asymmetry": 0.43, "isotope": "17O", "quadrupole_coupling_size_MHz": 4.15, "highest_NQR_line_MHz": 1.2}, "O2": {"Vzz_1e21_V_per_m2": 6.17, "asymmetry": 0.12, "isotope": "17O", "quadrupole_coupling_size_MHz": 3.82, "highest_NQR_line_MHz": 1.14}, "O3": {"Vzz_1e21_V_per_m2": -4.34, "asymmetry": 0.76, "isotope": "17O", "quadrupole_coupling_size_MHz": 2.69, "highest_NQR_line_MHz": 0.739}, "O4": {"Vzz_1e21_V_per_m2": -3.82, "asymmetry": 0.41, "isotope": "17O", "quadrupole_coupling_size_MHz": 2.36, "highest_NQR_line_MHz": 0.687}, "O5": {"Vzz_1e21_V_per_m2": -4.8, "asymmetry": 0.51, "isotope": "17O", "quadrupole_coupling_size_MHz": 2.97, "highest_NQR_line_MHz": 0.852}, "O6": {"Vzz_1e21_V_per_m2": -5.44, "asymmetry": 0.82, "isotope": "17O", "quadrupole_coupling_size_MHz": 3.36, "highest_NQR_line_MHz": 0.916}, "O7": {"Vzz_1e21_V_per_m2": -3.81, "asymmetry": 0.95, "isotope": "17O", "quadrupole_coupling_size_MHz": 2.36, "highest_NQR_line_MHz": 0.63}}}, "ground_state": {"method": "r²SCAN", "program": "dft", "energy_above_hull_meV_per_atom": 21, "magnetic_order": "antiferromagnetic", "kind_of_order_is_decided_in_this_method": false}, "notes_on_the_results": {"notes": ["In 10²¹ V/m², Vzz comes out as −40.0 (asymmetry 0.62) at Cm. That isn't given as a value, since the f shell may be partly filled, and this calculation can't be relied on for which of its orbitals are filled.", "By Löwdin's projections, Ga1's p orbital along the axis of Vzz holds 0.46 electrons, and the two across it 0.43 each on average; Ga2's p orbital along the axis of Vzz holds 0.46 electrons, and the two across it 0.43 each on average; Ga3's p orbital along the axis of Vzz holds 0.43 electrons, and the two across it 0.43 each on average. These counts move charge from anions to cations, so they compare only between sites with like neighbours, and to about 0.03 electron. In our tests an imbalance of under 0.2 electron followed the gradient poorly.", "Where the asymmetry is near 1, Vzz's sign and axis say little.", "The remaining notes are on the crystal's structure and ground state.", "The magnetic order is undecided, since the lowest states are too close to rank with confidence.", "The gap depends on the order: in r²SCAN and on the same k-points, another state, with a net moment of 7.0 μB per formula unit, has a gap that is 0.13 eV narrower."]}, "run_times": {"this_property": ["r²SCAN single point with electric field gradients (24 atoms, 126 k-points, spin-polarised): 2.5 min on 16 vCPUs (Intel Xeon).", "r²SCAN single point (24 atoms, 126 k-points, spin-polarised): 3.3 min on 16 vCPUs (Intel Xeon).", "Together these used 92 vCPU-minutes."]}}